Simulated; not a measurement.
{"formula": "MgCu2Ge", "space_group": "Cmcm", "property": "orbital make-up of the electronic states", "method": {"name": "r²SCAN, with Löwdin's projections of the states", "program": "our DFT code", "known_error": "In our tests on 61 crystals, our DFT code and VASP agreed within 0.05 eV on a centre and 1 point on a share nine times in ten, but another choice of orbitals often changes a share by 10 to 60% of itself, and typically moves a centre by 0.1 eV, or by 0.3 for an early metal's d and 0.7 for a metal's p."}, "notes": ["Our DFT code projects the states on free atoms' orbitals, made orthogonal by Löwdin's method, and our own script averages over energy, so counts and shares are approximate.", "A shell's centre is the mean energy of the middle 80% of its filled states, over all its element's atoms, and its marks are the means around their 10% and 90% points. Its count includes its share of the bonds, so a formally empty shell has one too.", "Energies are from the Fermi level, and states are counted down to −12 eV, or −17 for Ge 4s and Ge 4p. A shell may have gaps between its marks, so its centre is a mean and needn't be a level. Weight in a distant band can pull a mark far out, and the centre too.", "Densities of states are of both spins, and are converged to about 5%, except beside narrow peaks and in dips. Those at the Fermi level are averaged over about 0.1 eV, so beside a steep edge they take in its tail."], "caution": "Some of these results are doubtful; see the notes after them.", "values": {"filled_shells": {"Cu 3d": {"electrons_per_atom": 9.8, "centre_eV": -3.43, "lower_mark_eV": -4.5, "upper_mark_eV": -2.4}, "Ge 4s": {"electrons_per_atom": 1.6, "centre_eV": -9.15, "lower_mark_eV": -11.1, "upper_mark_eV": -2.5}, "Ge 4p": {"electrons_per_atom": 3.8, "centre_eV": -3.7, "lower_mark_eV": -6.3, "upper_mark_eV": -0.7}}, "states_at_the_fermi_level_per_eV_per_atom": 0.33, "mean_states_per_eV_per_atom_in_ranges_from_the_fermi_level": {"−1.5 to 0 eV": 0.36, "−0.3 to 0 eV": 0.34, "0 to 0.3 eV": 0.33, "0 to 1.5 eV": 0.26}, "shares_at_the_fermi_level_percent": {"Ge 4p": 35, "Cu 3d": 17, "Ge 4s": 4, "the rest": 43}, "states_at_the_fermi_level_per_eV_per_atom_of_its_element": {"Cu 3d": 0.11, "Ge 4s": 0.056, "Ge 4p": 0.47}}, "structure": {"cell": {"a": 3.909, "b": 9.165, "c": 6.707}, "sites": [["Mg", "4c", 0, 0.0608, 0.25], ["Cu", "8f", 0, 0.3648, 0.0621], ["Ge", "4c", 0, 0.7688, 0.25]], "relaxed_in": "r²SCAN", "starting_structure": "a calculated one from the Alexandria database"}, "ground_state": {"method": "r²SCAN", "program": "our DFT code", "energy_above_hull_meV_per_atom": 109, "magnetic_order": "none"}, "notes_on_the_results": {"notes": ["Within 1.5 eV of the Fermi level the density of states, per eV and atom and averaged over about 0.1 eV, is highest (0.47) at −1.35 eV. Within 1.5 eV of the Fermi level it is lowest (0.16) at the upper end of that range.", "The rest of the states lies in shells that aren't named, such as most elements' outer s, or in no orbital, as between the atoms. At the Fermi level it is so large that the named shells are a poor description. Most metals' empty p shells aren't projected on, so their neighbours' counts and shares take in part of that weight."]}, "run_times": {"this_property": ["Our DFT code, r²SCAN single point with density of states (8 atoms, 600 k-points, 3,240-point k-mesh for the density of states): 34 s on 16 vCPUs (Intel Xeon)."]}}